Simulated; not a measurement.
{"formula": "Sr2Pt3InGe4", "space_group": "P-4m2", "property": "relaxed structure and formation energy", "method": {"name": "r²SCAN", "program": "our DFT code", "known_error": "On alloys and other crystals with few anions or none in our tests, it missed measured formation enthalpies by 0.05 eV per atom and volumes by 1.5% on average. Its competing phases and elements may have used any of our builds. Put on one zero, their energies agreed within 0.13 meV per atom in nine of ten, but about one magnetic run in fifty ended in another state."}, "notes": ["A learned potential took the relaxation's first steps, and DFT finished it. No distortion of lower symmetry was looked for, except any that an order of spins or orbitals brings, so the crystal may be unstable against one.", "The values with spin–orbit coupling rest on a further run, with no atom moved. All the others leave it out. In our tests on six compounds, our DFT code and VASP differed by 0.01 eV per atom on average in the coupling's effect on the formation energy.", "The hull is built from a list of measured and predicted phases of these elements, in the same method. Most of those were relaxed by a learned potential and then loosely by DFT, which in a few left the potential's cell as it was.", "In our tests the cohesive energies of 22 transition metals missed by 0.4 eV per atom on average, and a compound carries its elements' errors in proportion.", "The states at the Fermi level are averaged over about 0.1 eV.", "A label such as Pt1 counts that element's sites, in the structure's order.", "The formation energy is relative to fcc Sr (ferromagnetic in r²SCAN, unlike the real metal; the moments lower that metal by about 8 meV per Sr atom), fcc Pt, tetragonal In and diamond Ge.", "Our list of phases has no other structure of this formula, so none was compared."], "values": {"formation_energy_eV_per_atom": -0.744, "energy_above_hull_meV_per_atom": 36, "cohesive_energy_eV_per_atom": 4.6, "band_gap_eV": 0.0, "states_at_fermi_level_per_eV_per_atom": 0.37, "unenhanced_sommerfeld_coefficient_mJ_per_K2_per_mol_of_atoms": 0.86, "density_g_per_cm3": 9.42, "volume_Å3_per_atom": 20.54, "magnetic_order": "none", "formation_energy_with_spin_orbit_eV_per_atom": -0.728, "band_gap_with_spin_orbit_eV": 0.0, "states_at_fermi_level_with_spin_orbit_per_eV_per_atom": 0.37, "dimensions_of_bonding": 3, "is_polar": false, "nearest_neighbours_Å": {"Pt–Ge": 2.49, "In–Ge": 2.71, "Sr–Ge": 3.32}, "neighbours": {"Sr": "8 Ge (4 at 3.32 and 4 at 3.38 Å), 6 Pt (4 at 3.39 and 2 at 3.52 Å) and 2 In at 3.52 Å", "Pt1": "4 Ge at 2.71 Å, 4 In at 3.11 Å and 4 Sr at 3.52 Å", "Pt2": "5 Ge (1 at 2.49 and 4 at 2.52 Å) and 4 Sr at 3.39 Å", "In": "4 Ge at 2.71 Å, 4 Pt at 3.11 Å and 4 Sr at 3.52 Å", "Ge1 and Ge2": "4 Pt at 2.52 Å, 4 Ge at 3.11 Å and 4 Sr at 3.38 Å", "Ge3": "3 Pt (1 at 2.49 and 2 at 2.71 Å), 2 In at 2.71 Å and 4 Sr at 3.32 Å"}, "shortest_distances_of_other_pairs_Å": {"Pt–Pt": 3.96}, "lowest_mixture_of_other_formulas": [{"formula": "SrPtGe2", "space_group": "Cmcm", "share_of_atoms": 0.6, "formation_energy_eV_per_atom": -0.79, "structure_is_by_analogy": true}, {"formula": "SrPt2Ge2", "space_group": "P2_1/c", "share_of_atoms": 0.25, "formation_energy_eV_per_atom": -0.858, "structure_is_by_analogy": true}, {"formula": "PtIn2", "space_group": "Fm-3m", "share_of_atoms": 0.15, "formation_energy_eV_per_atom": -0.608, "structure_is_from": "the Materials Project"}], "energy_above_that_mixture_meV_per_atom": 36}, "structure": {"cell": {"a": 4.401, "c": 10.608}, "sites": [["Sr", "2g", 0, 0.5, 0.2586], ["Pt", "1a", 0, 0, 0], ["Pt", "2g", 0, 0.5, 0.6156], ["In", "1b", 0.5, 0.5, 0], ["Ge", "1c", 0.5, 0.5, 0.5], ["Ge", "1d", 0, 0, 0.5], ["Ge", "2g", 0, 0.5, 0.8508]], "relaxed_in": "r²SCAN", "before_relaxation": {"source": "a calculated one from the Alexandria database", "space_group": "P-4m2", "cell": {"a": 4.417, "c": 10.837}, "sites": [["Sr", "2g", 0, 0.5, 0.2575], ["Pt", "1a", 0, 0, 0], ["Pt", "2g", 0, 0.5, 0.6173], ["In", "1b", 0.5, 0.5, 0], ["Ge", "1c", 0.5, 0.5, 0.5], ["Ge", "1d", 0, 0, 0.5], ["Ge", "2g", 0, 0.5, 0.8492]]}}, "notes_on_the_results": {"notes": ["No lower state came from starting with parallel spins."]}, "run_times": {"relaxation_and_ground_state": ["The learned potential PET-MAD, first guess at the structure, which DFT may not use (10 atoms): 12 s on 4 vCPUs (AMD EPYC).", "Our DFT code, r²SCAN single point, 5 runs (10 atoms): from 12 s (192 k-points, light settings) to 36 s (432 k-points) on 4 vCPUs (AMD EPYC), summing to 1.9 min.", "Our DFT code, r²SCAN relaxation (10 atoms, 196 k-points, 5 steps): 11 s on 16 vCPUs (AMD EPYC).", "Our DFT code, r²SCAN single point with band energies (10 atoms, 256 k-points, bands at 121 k-points): 19 s on 16 vCPUs (AMD EPYC).", "Our DFT code, r²SCAN single point with density of states (10 atoms, 147 k-points, 1,176-point k-mesh for the density of states): 13 s on 16 vCPUs (AMD EPYC).", "Our DFT code, r²SCAN+SOC single point with density of states (10 atoms, 147 k-points, 1,176-point k-mesh for the density of states): 42 s on 16 vCPUs (AMD EPYC).", "Together these used 31 vCPU-minutes."]}}